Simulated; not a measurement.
{"formula": "VOs", "space_group": "Pm-3m", "property": "surface energy and work function", "of": {"face": "(1 1 0)", "termination": "VOs, with VOs at 2.13 Å beneath it as cut"}, "method": {"name": "r²SCAN on a slab", "program": "dft", "known_error": "In our r²SCAN tests on four faces of Fe and Ni, work functions were 0.25 to 1.0 eV too low, and Fe's mean surface energy matched measurement; other magnets' are untested."}, "notes": ["The slab was started in the crystal's magnetic order, and no other was tried at the face.", "The surface stress is rough: in our test on one face of a metal, it went from 0.8 to 1.9 N/m with the mesh and the thickness.", "The moments are sizes, for each element's outermost atoms, however deep those lie. Each is within a sphere whose radius is about 0.4 of its atom's shortest bond, so a change in that bond at the face changes the value by that alone.", "The cut breaks 31.2 V–Os (2.61 Å), 15.6 Os–Os (3.01 Å) and 15.6 V–V (3.01 Å) bonds per nm², for the two new faces together.", "The slab is bare and stoichiometric. A learned potential (PET-OMat) chose its cut and starting positions, from which r²SCAN relaxed it. A reconstruction may have been missed, and no other thickness was tried.", "The values leave out spin–orbit coupling.", "The remaining notes are on the crystal's structure and ground state.", "r²SCAN can give a metal moments that are too large, or that the real one lacks, and can choose the wrong order."], "values": {"surface_energy_J_per_m2": 2.88, "work_function_eV": 4.78, "tensile_surface_stress_averaged_over_directions_N_per_m": 5.2, "outer_atoms_move_out_from_slab_middle_A": {"V": 0.08, "Os": -0.17}, "moment_within_spheres_of_topmost_atoms_μB": {"V": 0.45}, "their_moment_within_spheres_in_the_crystal_μB": {"V": 0.82}}, "structure": {"cell": {"a": 3.009}, "sites": [["V", "1a", 0, 0, 0], ["Os", "1b", 0.5, 0.5, 0.5]], "relaxed_in": "r²SCAN", "starting_structure": "a calculated one from the Materials Project", "slab": {"atoms": 14, "thickness_A": 14.9, "surface_cell": {"a": 3.01, "b": 4.26, "gamma": 90.0}}}, "ground_state": {"method": "r²SCAN", "program": "dft", "energy_above_hull_meV_per_atom": 13, "magnetic_order": "ferromagnetic"}, "run_times": {"this_property": ["The learned potential PET-OMat, first guess at the structure, which DFT may not use (2 atoms): 9 s on 4 vCPUs (AMD EPYC).", "The learned potential PET-OMat, screening and relaxations of candidate slabs, 3 runs (at most 96 atoms): from 28 s (1 face) to 35 s (7 faces) on 16 vCPUs (AMD EPYC), summing to 92 s.", "r²SCAN relaxation in a fixed cell, 3 runs (spin-polarised, cell with vacuum): from 22 s (10 atoms, 144 k-points, 5 steps) to 46 s (14 atoms, 108 k-points, 5 steps) on 16 vCPUs (AMD EPYC), summing to 97 s.", "r²SCAN relaxation in a fixed cell (14 atoms, 108 k-points, spin-polarised, cell with vacuum, 5 steps): 66 s on 4 vCPUs (AMD EPYC 9R45).", "r²SCAN single point, 6 runs (spin-polarised): from 15 s (2 atoms, 7,128 k-points) to 2.4 min (14 atoms, 234 k-points, cell with vacuum) on 4 vCPUs, summing to 5.4 min.", "r²SCAN relaxation in a fixed cell, 2 runs (spin-polarised, cell with vacuum): 28 s (20 atoms, 81 k-points, 6 steps) and 1.7 min (28 atoms, 45 k-points, 7 steps) on 16 vCPUs (AMD EPYC).", "r²SCAN single point, 2 runs (spin-polarised, cell with vacuum): 37 s (20 atoms, 169 k-points) and 95 s (28 atoms, 104 k-points) on 16 vCPUs (AMD EPYC).", "r²SCAN single point, 2 runs (4 atoms, spin-polarised): 17 s (3,718 k-points) and 82 s (3,952 k-points) on 4 vCPUs (AMD EPYC).", "Together these used 2.5 vCPU-hours.", "These runs were for 5 cuts of its faces together."]}}